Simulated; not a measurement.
{"series": "The Y–Al system", "what_changes": "the share of Al, and with it the structure", "about": "These values are gathered from the members' own records, and the series may have further members that aren't given here. A pair of members is compared in the methods that have both. The methods disagree on it if two put it in opposite orders, each by more than any stated margin, and it's otherwise too close to tell if one is within that margin. Signs are counted likewise. A percentage is null where the mean size is within the margin. Agreement between methods doesn't show that they're right.", "quantities": [{"quantity": "the mean ρλ at 295 K, in 1e-16 Ω m²", "methods_and_checks": ["Plane-wave PAW DFT in our DFT code, on perfect crystals, each at its functional's own 0 K lattice."], "members": [{"member": "Cu (fcc), as the reference", "r²SCAN": 6.57, "PBEsol": 6.52, "RPBE": 6.92, "r²SCAN with spin–orbit coupling": 6.58, "LAK": 6.59, "TASK": 6.57, "HSE06": 6.58, "r²SCAN in VASP": 6.57}, {"member": "YAl (CrB type)"}, {"member": "Al2Y (C15)", "note": "In HSE06 the program warned of a possible lower state, with a gap or unpaired spins, though true metals can get that warning too. A search of the primitive cell found none.", "r²SCAN": 17.5, "PBEsol": 16.9, "RPBE": 17.3, "r²SCAN with spin–orbit coupling": 17.5, "LAK": 18.1, "TASK": 18.4, "HSE06": 18.2}, {"member": "Al3Y (D019)", "r²SCAN": 18.0, "PBEsol": 16.8, "RPBE": 18.1, "r²SCAN with spin–orbit coupling": 18.0, "LAK": 17.8, "TASK": 17.7, "HSE06": 17.9}]}, {"quantity": "the bulk's mean phonon-limited resistivity at 295 K, in µΩ cm", "methods_and_checks": [{"for": ["Cu (fcc), as the reference"], "about": "Plane-wave PAW DFT in our DFT code, on perfect crystals, each at its functional's own 0 K lattice. The linearised Boltzmann equation was solved with harmonic phonons and their couplings from density-functional perturbation theory. It leaves out thermal expansion, anharmonicity, defects, and scattering by other electrons or by spins. A mean resistivity is that of the mean conductivity. A mean free path is the Fermi surface's ρλ over the resistivity, unless it's weighted by the current. This method passed its lab check on elemental metals. At room temperature the main method differed from the measured phonon-limited resistivities of 7 nonmagnetic cubic metals by 8% on average (6 too low), and gave no value for one hexagonal one. In the one magnet, whose scattering by spins it leaves out, it was 55% too low. It differed from less certain values for Ru by 13% on average (all too low)."}, {"for": ["YAl (CrB type)", "Al2Y (C15)", "Al3Y (D019)"], "about": "Plane-wave PAW DFT in our DFT code, on perfect crystals, each at its functional's own 0 K lattice. The linearised Boltzmann equation was solved with harmonic phonons and their couplings from density-functional perturbation theory. It leaves out thermal expansion, anharmonicity, defects, and scattering by other electrons or by spins. A mean resistivity is that of the mean conductivity. A mean free path is the Fermi surface's ρλ over the resistivity, unless it's weighted by the current. This method missed its lab check. At room temperature the main method differed from the measured phonon-limited resistivities of 10 compounds by a factor of 1.6 on average (7 too low). Studies of one compound can differ by 70%. It differed from 16 less certain values, most of which include defects' resistance, by a factor of 1.9 on average (15 too low)."}], "members": [{"member": "Cu (fcc), as the reference", "r²SCAN": 1.66, "PBEsol": 1.62, "RPBE": 1.87}, {"member": "YAl (CrB type)"}, {"member": "Al2Y (C15)", "r²SCAN": 28.1, "PBEsol": 34.2, "RPBE": 31.3, "r²SCAN with spin–orbit coupling": 28.1}, {"member": "Al3Y (D019)", "r²SCAN": 15.3, "PBEsol": 17.7, "RPBE": 17.7, "r²SCAN with spin–orbit coupling": 15.4}]}, {"quantity": "the mean resistivity of a 10 nm square line with diffuse walls at 295 K, in µΩ cm", "methods_and_checks": ["Plane-wave PAW DFT in our DFT code, on perfect crystals, each at its functional's own 0 K lattice. Each film or square line is a flawless single crystal at 295 K, with the bulk's bands, and with walls that are assumed to scatter every electron diffusely. Grain boundaries, liners, surface states and confinement are left out, so the narrowest widths only show that model's limit. It's solved in the relaxation-time approximation, in which each state takes the transport time of the nearest patch of the Fermi surface in the bulk's full Boltzmann solution for scattering by phonons. A mean is over 192 evenly spread orientations, as for long grains in series. This model passed its lab check on elemental metals' films. With diffuse faces the main method differed from 16 measured rises in resistivity of thin single-crystal films, of 6 elemental metals and nearly all from one laboratory, by 39% on average (12 too low), where our limit for passing is 50%, and gave about half of the one magnet's. It differed from 12 less certain values by a factor of 1.5 on average. An earlier study of this model missed a stricter limit on more films. Lines are unchecked. No compound has a firm check."], "members": [{"member": "Cu (fcc), as the reference", "r²SCAN": 8.12, "PBEsol": 8.03, "RPBE": 8.68}, {"member": "YAl (CrB type)"}, {"member": "Al2Y (C15)", "r²SCAN": 46.4, "PBEsol": 52.2, "RPBE": 49.3, "r²SCAN with spin–orbit coupling": 46.4}, {"member": "Al3Y (D019)", "r²SCAN": 39.9, "PBEsol": 38.9, "RPBE": 42.1, "r²SCAN with spin–orbit coupling": 40.1}]}]}